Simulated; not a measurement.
{"formula": "EuMo6S8", "space_group": "P-1", "property": "plasma frequency and Fermi velocity", "method": {"name": "r²SCAN", "program": "The DFT code and BoltzTraP2 26.3.1", "known_error": "In our tests on 28 metals, its plasma frequencies missed the measured ones by 13% in the median and were mostly too high, most of all in the magnets Fe and FeSn, at 1.7 and 2.6 times the measured."}, "notes": ["BoltzTraP2 interpolated the bands from 982 irreducible k-points. The sums over the Fermi surface are at 300 K, without spin–orbit coupling. The plasma frequency is Drude's, unscreened. All electrons are taken to have one mean free path λ, which isn't calculated. Correlations that make electrons heavier are left out.", "These are the figures of the magnetic order that is given, and can change much with that order.", "The remaining notes are on the crystal's structure and ground state.", "The crystal's structure is within 0.1 Å of space group R-3.", "r²SCAN puts Eu's filled 4f levels too high, which narrows the gap of a compound of divalent Eu or closes it, and its volume can be 5% too small.", "r²SCAN can choose the wrong magnetic order in a metal."], "caution": "The crystal's structure or ground state is in some doubt; see the notes after the results.", "values": {"plasma_frequency_eV": 1.24, "rms_fermi_velocity_1e5_m_per_s": 1.18, "resistivity_times_mean_free_path_1e-16_ohm_m2": 43.6, "lowest_plasma_frequency_eV": 1.08, "highest_plasma_frequency_eV": 1.46, "resistivity_times_mean_free_path_along_best_axis_1e-16_ohm_m2": 31.6, "resistivity_times_mean_free_path_along_worst_axis_1e-16_ohm_m2": 57.4, "spin_polarisation_of_current_percent": -17}, "structure": {"cell": {"a": 6.532, "b": 6.577, "c": 6.586, "alpha": 89.37, "beta": 89.4, "gamma": 88.88}, "sites": [["Eu", "1a", 0, 0, 0], ["Mo", "2i", 0.233, 0.561, 0.42], ["Mo", "2i", 0.4189, 0.23, 0.5615], ["Mo", "2i", 0.4376, 0.5815, 0.7697], ["S", "2i", 0.1262, 0.3791, 0.7446], ["S", "2i", 0.2463, 0.2412, 0.2441], ["S", "2i", 0.2561, 0.8751, 0.6224], ["S", "2i", 0.3788, 0.7423, 0.1262]], "relaxed_in": "r²SCAN", "starting_structure": "a measured one from the Crystallography Open Database"}, "ground_state": {"method": "r²SCAN", "program": "dft", "energy_above_hull_meV_per_atom": 0, "magnetic_order": "ferromagnetic", "kind_of_order_is_decided_in_this_method": false}, "notes_on_the_results": {"notes": ["The plasma frequency is 1.46 eV at 6° from [111], 1.16 at 21° from [01−1] and 1.08 at 11° from [10−1], with a root mean square of 1.24.", "The resistivity times λ is 31.6 × 10⁻¹⁶ Ω m² at 6° from [111], 50.8 at 24° from [1−11] and 57.4 at 8° from [10−1], with a harmonic mean of 43.6.", "The mean plasma frequency is 0.80 eV for the majority spin and 0.95 eV for the minority spin, which add in squares. In these sums the two spins have 0.55 and 0.25 states per eV and atom, with root-mean-square velocities of 0.92 and 1.62 × 10⁵ m/s. With one relaxation time, the current's spin polarisation is 17%, in favour of the minority spin.", "The remaining notes are on the crystal's structure and ground state.", "The magnetic order is undecided, since the lowest states are too close to rank with confidence.", "The ground state's Fermi level lies about 0.4 eV below a gap of about 1.1 eV, with 2 holes between them for every 15 atoms."]}, "run_times": {"this_property": ["r²SCAN single point with band energies, 6 runs (15 atoms, 320 k-points, spin-polarised): from 62 s (bands at 126 k-points) to 92 s (bands at 491 k-points) on 16 vCPUs (AMD EPYC), summing to 7.1 min.", "BoltzTraP2, band interpolation and Boltzmann transport, 3 runs (15 atoms, 12 bands): from 4 s (126 irreducible k-points) to 7 s (982 irreducible k-points) on 4 vCPUs (AMD EPYC), summing to 15 s.", "Together these used 1.9 vCPU-hours."]}}